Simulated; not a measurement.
{"film": "amorphous In–Ga–Zn oxide (In:Ga:Zn = 1:3:2)", "defect": "a proton", "series": "Protons in whole cells of amorphous In–Ga–Zn oxides, from film to film", "method": "Plane-wave PAW DFT in our DFT code, at the one k-point (¼, ¼, ¼) and at the film's own fixed lattice. r²SCAN found the structures, with the middle of a smooth cutoff at 330 eV in the searches and then at 540 eV. HSE06, DD-PBE0 and HISS are single points at those structures, at 510 eV. DD-PBE0 has 1/ε∞ = 0.294 of exact exchange, by the film's calculated ε∞, and HISS is a double range-separated hybrid. An even number of electrons was relaxed without spin, and then tested for a lower magnetic state in r²SCAN, but not in the hybrids. \"HSE06, relaxed\" has each structure converged again in HSE06. The search alone was at the k-point (½, ½, ½). A site is named by the metals about its O in the perfect film. The proton was relaxed from three starts on every O, and from more on the lower ones, with no anneal of the film. The hydride was relaxed in holes throughout the cell, and again about the lowest. A minimum or a hop wasn't kept if its atoms that move over 0.5 Å are 20 or more, and form a chain across the cell, and so join their own images. A glass can relax for good when it's disturbed. So at low or limiting minima the defect was undone and the film relaxed, and any gain of over 0.05 eV was added back there, and at each minimum that is nearer to that film than to the first. That test can miss a gain, so a low site may still owe some of its depth to one. It can also find a gain that a form hadn't taken, which puts that form too high. At −1, H was also searched throughout the cell as a hydroxyl beside two electrons that metals trap, mostly by drawing two metals together as the O between them made way. That search was at (¼, ¼, ¼), and passed over any form whose undoing left the glass itself lower. Each such form has its own correction for images. It had no hops, so how fast it arises is unknown. The table's energies are r²SCAN single points at 540 eV on the search's structures. An O's lowest minimum may also be one that the search for hops came upon, and the low sites were searched hardest. The cell's lowest were relaxed again at 540 eV. A linear fit of ours, of the hybrids' energies to interatomic distances, then picked any further minima of charge +1 that a hybrid might put under the lowest, and up to three of those were converged too. One was passed over if it lay in another relaxed film, or if its own or a neighbour's undoing showed a gain in r²SCAN, or by that fit one of over half its depth in a hybrid. No value is the fit's. A formation energy has the Fermi level at the same method's conduction edge, with the atoms at rest, counts O from ½O₂ and H from ½H₂, and has Kumagai and Oba's correction for a charge's images, as the mean over the cell's converged structures at that charge. The level is the Fermi level at which the lowest forms that were found at the two charges tie, wherever they lie in the cell. It's counted from that edge, so one in the gap is negative. Lengths, charges and harmonic wavenumbers are r²SCAN's. In, Ga and Zn count as bonded to O within 2.65, 2.35 and 2.5 Å, and to H within 2.45, 2.2 and 2.25. A bond to O is broken or made if it passes that by 0.15 Å on both sides.", "film's_making": "The film is modelled by 8 cubic, periodic and stoichiometric cells of 168 atoms, with no surface and no hydrogen of their own. A learned potential cooled each from a melt, at 10 K/ps from 1,900 to 700 K, at no pressure. r²SCAN relaxed the cells to zero pressure, though a cube keeps a shear stress of about 1 GPa, and aged them: it put a vacancy (neutral, and +2) or a proton at each O, or a hydride beside each metal atom, relaxed, undid that and relaxed again, and kept any form that was over 0.04 eV lower with no O–O or metal–metal bond. A wider search can still find lower ones. A sputtered or ALD film isn't made so, and its structure may differ.", "known_errors": "In six cells of different compositions, r²SCAN's search for the proton went on with more starts at every O and about 70% more hops, which lowered the lowest site in one, by 0.06 eV. An anneal by a learned potential, of 32 ps at up to 900 K, then led to a deeper site in two, by 0.12 and 0.18 eV (9 and 15% of the long-range barrier), or in all six, by up to 0.5, if changes that span the cell count. None of those cells was of lowered density. Some of a site's depth in a hybrid may be a gain of the film's that r²SCAN lacks. The remaining tests were of defects at single sites in such films. Forms in five compositions were relaxed again in cells eight times as large, in r²SCAN at the lower cutoff and with no new search. Some bare vacancies then gave their electrons to the band, and fell by 0.4 to 1.5 eV (30% of r²SCAN's gap or more), so the small cell can hold forms that a film wouldn't. They were all three neutral ones whose filled level lay within 0.3 eV of the conduction edge, three of 13 from there to 0.7, and seven of nine at +1 within 0.6, but none of 13 deeper forms. With electrons kept at the defect, 39 levels moved by 0.05 eV (root mean square; 4% of that gap), and 81 formation energies by 0.06, but 20 others, in which more than five atoms move over 0.5 Å, by 0.18 (15%). At the same structures, 16 r²SCAN levels differed in VASP by 0.04 eV, and 40 formation energies by 0.07 (root mean squares; 3 and 5% of the gap). From each method's conduction edge, 29 levels lay on average 0.57 eV higher in r²SCAN than in the RPA with G₀W₀'s edge, and 0.40 higher in HSE06 (19 and 14% of G₀W₀'s gap). DD-PBE0's and HISS's differed from the RPA's by 2 and 5% of it (root mean squares), though their gaps are 17% wider. Those tests were made before the hydroxyl was searched at −1. With about twice the starts its energy stayed within 0.05 eV at 17 of 24 sites, fell at six, by up to 0.3 eV (about 25% of r²SCAN's gap), and rose at one, by 0.4. A site then also starts from the whole cell's other minima, which lowered about one in eight, by a median of 0.3 eV and up to 1.2. Others may be missed by as much. In cells eight times as large, 20 forms with two electrons trapped beside one H were relaxed again too. Five of the nine whose filled level lay over r²SCAN's conduction edge or within 0.3 eV of it gave them to the band, but none of 11 deeper ones. With their electrons kept, their levels moved by 0.05 eV (root mean square; 3% of r²SCAN's gap). With the hydroxyl, 13 r²SCAN levels differed in VASP by 0.02 eV (2% of the gap), and 11 lay on average 0.57 eV over the RPA's, HSE06's 0.36 over, DD-PBE0's 0.04 under and HISS's 0.06 over (19, 12, 1 and 2% of G₀W₀'s gap). The correction for images puts its whole charge at the H, which by a model of two point charges lowers its level by about 0.02 eV.", "lab_check": "We found no measured thermodynamic level or formation energy of this defect in an amorphous film, so those and their trends with composition are unchecked. r²SCAN and HSE06 make H a shallow donor in crystalline ZnO, In₂O₃ and β-Ga₂O₃, as H or muonium is observed to be, while DD-PBE0 and HISS put its (+1/−1) level 0.3 eV under β-Ga₂O₃'s conduction edge. In dense amorphous InGaZnO₄ each method makes the lowest H⁺ stabler than the lowest H⁻ up to the conduction edge, in all eight cells, and in HSE06 no neutral atom was stable at any of 58 sites, as measured carriers and muons imply. A hydroxyl beside two trapped electrons, which was searched after that check, is stabler than the cell's lowest H⁺ at the edge in one of them in DD-PBE0 and HISS, and in none in r²SCAN or HSE06. With no bar set, H⁻'s filled level there (at the 50 or so sites where it stood out from the valence band) was on average 27% shallower in HSE06 than a measured state that grows with H but may be OH's, and 3 to 6% deeper in HISS and DD-PBE0. Five of hydrogen's harmonic wavenumbers in crystalline ZnO and In₂O₃ were 5.3% from measured ones in r²SCAN (root mean square, with the stretches' anharmonicity taken out), which just misses our bar of 5%. HSE06's gap of amorphous InGaZnO₄ is 21% under measured ones, and DD-PBE0's and HISS's are 8 to 9% over.", "cell": {"name": "cell 8", "atoms": "In12 Ga36 Zn24 O96", "side_Å": 12.84, "film's_density_g/cm³": 5.48, "defects_per_cm³": "5e+20"}, "table_in_r²SCAN": {"columns": "the O and its metals; and at its lowest minimum, H's distances to that O and to the next in Å, the furthest move of an atom of the film in Å, and the energy. Energies are in eV, over the table's lowest.", "rows": ["72 Ga2Zn 0.971 2.77 0.4 1.23", "73 Ga2Zn 0.984 1.99 0.7 1.11", "74 Ga2Zn 1.033 1.58 0.7 0.99", "75 Ga2Zn 1.011 1.78 0.5 1.11", "76 Ga3 0.970 2.31 0.3 1.20", "77 InGaZn 0.978 2.10 1.2 0.33", "78 InGa2 0.975 2.23 0.5 1.30", "79 Ga2Zn 0.993 1.88 0.8 0.86", "80 InGa2Zn 1.022 1.61 0.8 1.12", "81 InZn2 0.974 2.40 0.7 0.82", "82 In2GaZn 1.005 1.54 0.7 0.87", "83 InGa3 0.978 1.98 0.7 1.13", "84 InGa2 0.974 2.34 1.1 0.86", "85 InZn2 1.032 1.59 1.1 0.39", "86 InGa2Zn 0.979 1.98 0.8 0.93", "87 InGaZn2 0.969 2.35 0.4 1.28", "88 Ga2 0.994 1.70 0.5 0.39", "89 In2Ga 0.994 1.75 0.5 0.98", "91 InGa2 0.976 2.36 0.7 1.07", "92 In2Ga2 0.998 1.76 0.7 0.90", "93 InGa2 1.026 1.53 0.7 0.55", "94 InGa2 0.997 1.67 0.4 0.71", "95 InGa2 0.972 2.26 0.5 0.51", "96 Ga3 1.052 1.43 1.0 0.74", "97 InZn2 0.994 1.63 0.7 0.22", "98 InGa2 1.005 1.71 0.5 0.74", "99 InZn3 1.006 1.63 1.7 0.60", "100 GaZn2 0.997 1.73 0.5 0.83", "101 InGa2 0.981 1.72 0.8 0.40", "102 InGaZn 0.967 2.34 0.4 0.75", "103 Ga2Zn 1.005 1.71 1.1 0.25", "104 Ga2Zn 0.971 2.04 0.7 0.00", "105 InGa2 1.007 1.66 0.4 1.40", "106 Ga2Zn 0.985 1.82 0.3 0.93", "107 InGaZn2 0.973 2.17 0.9 0.98", "108 GaZn3 0.983 2.06 1.2 0.72", "109 InGa2 0.986 1.81 0.8 0.91", "110 In2GaZn 0.975 1.99 0.6 0.64", "111 In2Ga 0.985 1.94 0.3 1.18", "112 InGaZn 0.985 1.79 0.2 0.73", "113 InGa2 0.988 1.89 0.3 0.68", "114 InGaZn 1.015 1.54 1.0 0.03", "115 GaZn3 0.980 1.79 0.9 0.50", "116 InGaZn2 0.983 1.92 0.8 0.97", "117 InGa2Zn 0.975 2.41 1.2 1.24", "118 Ga2Zn 0.983 1.91 0.7 1.17", "119 GaZn2 0.972 2.09 0.9 0.84", "120 InGaZn 0.976 2.47 0.4 0.86", "121 InGaZn2 0.987 1.79 1.2 0.64", "122 Ga3 1.040 1.47 1.0 0.58", "123 InGa2 0.999 1.83 0.6 1.25", "124 InGa2Zn 1.020 1.56 0.8 0.55", "125 In2Zn2 1.010 1.59 0.7 0.22", "127 In2Ga 0.975 2.46 0.3 1.30", "128 Ga2Zn 0.984 2.11 0.3 1.19", "129 Ga2Zn 0.973 2.12 1.2 0.66", "130 InZn2 0.972 2.17 0.3 0.05", "131 InGaZn 0.983 2.01 0.3 0.80", "132 Ga3Zn 0.978 2.17 0.5 1.45", "133 InGa2 0.973 2.53 0.2 0.87", "134 Ga2Zn 1.010 1.78 0.5 0.85", "135 Ga2Zn 0.982 2.25 0.8 1.06", "136 InGaZn2 0.978 1.85 0.9 0.40", "137 Ga2Zn2 0.975 1.95 0.8 0.96", "138 GaZn2 0.972 2.60 0.5 0.60", "139 InGaZn2 0.972 2.67 1.1 1.15", "140 Ga2Zn 0.987 1.82 1.0 0.50", "141 InGaZn 0.968 2.08 0.6 0.71", "143 In2Ga 0.972 2.38 0.6 0.93", "144 GaZn2 0.981 1.82 0.9 0.47", "145 InGaZn 0.973 2.13 1.5 0.45", "146 In2GaZn 0.981 1.79 1.3 0.69", "147 InGa2 0.994 1.88 0.5 1.28", "148 Ga2Zn 0.984 2.08 0.8 1.04", "149 Ga2Zn 1.067 1.40 1.1 0.66", "150 GaZn3 1.060 1.44 0.6 1.16", "151 Ga2Zn 0.982 1.85 0.8 0.45", "152 Ga2Zn2 0.981 2.16 1.3 0.86", "153 InGaZn2 0.974 2.22 0.8 1.13", "154 In2Ga 0.970 2.20 0.5 0.71", "155 InGaZn2 0.988 1.58 0.5 1.26", "156 InGa2Zn 0.968 2.15 0.4 0.95", "157 Ga2Zn 1.021 1.68 0.9 1.13", "158 Ga2Zn 0.989 1.86 0.8 1.04", "159 InGaZn2 1.013 1.53 0.6 0.86", "160 Ga2Zn 0.976 2.01 0.6 0.99", "161 GaZn3 0.992 1.82 1.4 0.68", "163 Ga2Zn 1.010 1.63 0.7 1.12", "164 In2Ga 0.979 1.80 0.7 0.43", "165 InGa2Zn 0.966 2.19 0.6 0.94", "166 In2Ga 0.980 2.15 0.4 0.89", "167 InGaZn 0.990 1.84 0.6 0.43"], "mean_eV": 0.82, "standard_deviation_eV": 0.32, "mean_by_metals_eV": {"InZn2": "0.37 at 4 sites", "InGaZn": "0.56 at 9 sites", "GaZn2": "0.69 at 4 sites", "In2GaZn": "0.74 at 3 sites", "GaZn3": "0.76 at 4 sites", "Ga3": "0.84 at 3 sites", "Ga2Zn": "0.87 at 21 sites", "InGa2": "0.89 at 14 sites", "In2Ga": "0.92 at 7 sites", "InGa2Zn": "0.95 at 6 sites", "InGaZn2": "0.96 at 9 sites"}}, "O_on_which_no_minimum_was_kept": {"Ga3": 2, "Ga2Zn": 2}, "cell's_gap_eV": {"r²SCAN": 1.59, "HSE06": 2.72, "DD-PBE0": 3.86, "HISS": 3.68, "HSE06, relaxed": 2.79}, "lowest_at_charge_+1": [{"site": "O 104 (Ga2Zn)", "its_metals_in_the_perfect_film_(and_how_many_O_each_has)": "Ga at 1.91 Å (4 O), Ga at 1.94 Å (5 O), Zn at 2.01 Å (4 O)", "hydrogen_is": "a hydroxyl", "hydrogen": [{"nearest_O_Å": 0.971, "next_O_Å": 2.04, "between_those_O_Å": 2.89, "nearest_O's_metals": "Ga at 1.91 Å (5 O), Zn at 2.07 Å (5 O)", "Bader_charge_e": 0.57}], "H's_wavenumbers_cm⁻¹": [3616, 1062, 696], "film's_change": {"furthest_move": "Ga by 0.72 Å", "move_over_0.5_Å": "1 Ga, 1 Zn and 1 O", "bonds_broken": "1 Ga–O and 1 Zn–O", "bonds_made": "1 Ga–O and 1 Zn–O"}, "atoms_within_3.5_Å_xyz": "H 0.00 0.00 0.00; O 0.22 -0.87 0.36; O -0.38 1.96 0.42; Ga 0.80 -1.88 -1.15; Ga -1.42 1.03 1.64; Zn 1.47 -0.38 1.94; O 1.93 -0.45 -1.79; O -0.39 1.44 -2.34; O -2.71 0.15 0.62; O -0.12 0.37 2.78; O 2.67 0.77 0.75; Zn 1.61 2.37 0.40; O -0.75 -1.79 -2.23; Ga -1.07 2.68 -1.14; Ga 1.44 1.25 -2.49; Zn -1.22 -0.09 -3.15", "formation_energy_eV": {"r²SCAN": -0.9, "HSE06": -0.69, "DD-PBE0": -0.25, "HISS": -0.39, "HSE06, relaxed": -0.66}}, {"site": "O 114 (InGaZn)", "its_metals_in_the_perfect_film_(and_how_many_O_each_has)": "Ga at 1.83 Å (4 O), Zn at 1.97 Å (4 O), In at 2.20 Å (6 O)", "hydrogen_is": "a hydroxyl", "hydrogen": [{"nearest_O_Å": 1.015, "next_O_Å": 1.54, "between_those_O_Å": 2.56, "nearest_O's_metals": "Ga at 1.94 Å (6 O), Zn at 1.97 Å (4 O), In at 2.30 Å (6 O)", "Bader_charge_e": 0.63}], "H's_wavenumbers_cm⁻¹": [2730, 1235, 1146], "film's_change": {"furthest_move": "O by 0.97 Å", "move_over_0.5_Å": "2 O, 1 Zn and 3 Ga", "bonds_broken": "1 In–O, 1 Ga–O and 2 Zn–O", "bonds_made": "3 Ga–O and 1 Zn–O"}, "atoms_within_3.5_Å_xyz": "H 0.00 0.00 0.00; O 0.01 -0.41 0.93; O 0.01 0.52 -1.45; Ga -0.38 -2.28 0.61; Ga 1.68 1.19 -1.22; Zn 1.68 -0.08 1.92; O 2.17 1.31 0.52; O -0.36 -2.30 -1.45; In -1.99 0.22 1.88; In -1.89 1.34 -1.72; O -2.25 -1.74 0.95; In 0.68 -1.10 -2.81; O -2.80 1.41 0.22; O 2.51 -0.31 -2.00; O -2.73 -0.64 -1.82", "formation_energy_eV": {"r²SCAN": -0.87, "HSE06": -0.68, "DD-PBE0": -0.23, "HISS": -0.32, "HSE06, relaxed": -0.65}}], "lowest_H⁻_at_charge_−1,_from_166_starts": [{"hydrogen_is": "H on metal", "hydrogen": [{"nearest_O_Å": 2.432, "its_metals": "Zn at 1.60 Å (3 O), In at 1.90 Å (5 O)", "Bader_charge_e": -0.43}], "H's_wavenumbers_cm⁻¹": [1768, 945, 699], "film's_change": {"furthest_move": "O by 0.64 Å", "move_over_0.5_Å": "2 O and 1 Zn", "bonds_broken": "1 Zn–O", "bonds_made": "2 Zn–O"}, "atoms_within_3.5_Å_xyz": "H 0.00 0.00 0.00; Zn -0.03 -1.18 1.07; In -1.41 1.22 -0.36; O 0.40 2.36 0.41; O -1.56 -0.31 -1.92; O 1.53 -2.31 0.61; O 2.35 0.19 1.62; O -2.78 0.19 0.89; Ga 2.06 1.87 1.03; O -1.08 -2.78 0.21; O -0.17 -0.83 2.91; O 1.04 0.96 -2.82; Ga -0.31 -0.23 -3.28; Zn 1.10 2.65 -1.67; Ga 3.04 -1.31 0.70; O -1.22 2.62 -1.95; In -2.32 -2.18 -1.44", "formation_energy_eV": {"r²SCAN": 0.61, "HSE06": 0.4, "DD-PBE0": -0.1, "HISS": -0.03, "HSE06, relaxed": 0.37}}, {"hydrogen_is": "H on metal", "hydrogen": [{"nearest_O_Å": 2.433, "its_metals": "Zn at 1.60 Å (3 O), In at 1.90 Å (5 O)", "Bader_charge_e": -0.43}], "H's_wavenumbers_cm⁻¹": [1755, 946, 704], "film's_change": {"furthest_move": "O by 0.64 Å", "move_over_0.5_Å": "2 O and 1 Zn", "bonds_broken": "1 Zn–O", "bonds_made": "2 Zn–O"}, "atoms_within_3.5_Å_xyz": "H 0.00 0.00 0.00; Zn -0.04 -1.17 1.09; In -1.42 1.22 -0.36; O 0.39 2.36 0.41; O -1.57 -0.31 -1.91; O 1.52 -2.32 0.65; O 2.34 0.19 1.63; O -2.77 0.19 0.89; Ga 2.05 1.87 1.03; O -1.08 -2.78 0.23; O -0.20 -0.80 2.92; O 1.02 0.96 -2.81; Ga -0.33 -0.23 -3.28; Zn 1.10 2.64 -1.67; Ga 3.03 -1.31 0.73; In -2.32 -2.18 -1.44; O -1.24 2.62 -1.94", "formation_energy_eV": {"r²SCAN": 0.61, "HSE06": 0.4, "DD-PBE0": -0.1, "HISS": -0.02, "HSE06, relaxed": 0.37}}], "level_(+1/−1)_with_H⁻_alone_at_−1,_from_the_conduction_edge_eV": {"r²SCAN": 0.75, "HSE06": 0.55, "DD-PBE0": 0.07, "HISS": 0.18, "HSE06, relaxed": 0.52}, "methods_agree_on_its_sign": true, "lowest_hydroxyls_beside_two_trapped_electrons_at_charge_−1,_from_384_starts": [{"hydrogen_is": "a hydroxyl", "hydrogen": [{"nearest_O_Å": 1.045, "next_O_Å": 1.43, "between_those_O_Å": 2.47, "nearest_O's_metals": "Zn at 2.04 Å (5 O), In at 2.16 Å (6 O), In at 2.29 Å (5 O)", "Bader_charge_e": 0.64}], "trapped_electrons": {"of_the_highest_filled_level": "In with 5 O has 19% (and gains 0.61 e), Ga with 3 O has 19% (and gains 0.55 e)", "closest_of_those_metals": "In–Ga at 2.60 Å, against 3.28 in the perfect film"}, "H's_wavenumbers_cm⁻¹": [2215, 1246, 1220], "film's_change": {"furthest_move": "O by 1.58 Å", "move_over_0.5_Å": "6 O, 2 Zn and 2 Ga", "bonds_broken": "2 Ga–O and 5 Zn–O", "bonds_made": "2 Ga–O and 6 Zn–O"}, "atoms_within_3.5_Å_xyz": "H 0.00 0.00 0.00; O -0.23 -0.59 -0.83; O 0.20 0.83 1.15; Zn 1.46 -1.30 -1.70; Zn -1.53 1.33 1.68; In -0.90 0.73 -2.41; O -2.15 -0.80 1.45; O 0.06 -2.38 1.45; In -1.55 -2.33 -0.13; Ga 1.49 2.05 1.40; O 2.70 -1.57 -0.12; Ga -0.94 -1.42 2.67; O 1.12 0.13 -3.04; Ga 1.91 -2.20 1.42; O -1.20 2.64 -1.49", "formation_energy_eV": {"r²SCAN": -0.42, "HSE06": -0.65, "DD-PBE0": -1.11, "HISS": -0.92, "HSE06, relaxed": -0.68}, "notes": ["The film doesn't go back once this form is undone, but in r²SCAN stays 0.16 eV over where it began, which could hide a gain of its own."]}], "that_level_with_the_lower_of_H⁻_and_a_hydroxyl_beside_two_trapped_electrons_eV": {"r²SCAN": 0.24, "HSE06": 0.02, "DD-PBE0": -0.43, "HISS": -0.26, "HSE06, relaxed": -0.01}, "methods_agree_on_that_one's_sign": false, "notes": ["The defect was undone at 59 minima of charge +1, and the film gained under 0.05 eV at each."], "run_times": ["rough r²SCAN relaxations of a search, in our DFT code, 177 runs (168 to 169 atoms): 184 to 3,048 s each on 4 vCPUs (AMD EPYC, Intel Xeon).", "r²SCAN single points at the search's sites, with the search for lower states, in our DFT code, 4 runs (169 atoms): 67 to 96 s each on one H200.", "r²SCAN relaxation and single point, in our DFT code, 8 runs (169 atoms): 12 to 22 s each on one H200.", "single points in HSE06, DD-PBE0, HISS, with the search for lower states, in our DFT code, 16 runs (168 to 169 atoms): 38 to 63 s each on one H200.", "HSE06 relaxation and single point, in our DFT code, 9 runs (168 to 169 atoms): 19 to 33 s each on one H200.", "r²SCAN relaxation and single point, in our DFT code, 3 runs (168 to 169 atoms): 150 to 725 s each on 8 vCPUs (AMD EPYC, Intel Xeon).", "rough r²SCAN relaxations of a search, in our DFT code (168 atoms): 57 s on 8 vCPUs (Intel Xeon).", "single points in r²SCAN, HSE06, DD-PBE0, HISS, with the search for lower states, in our DFT code (168 atoms): 141 s on one H200.", "single points in HSE06, with the search for lower states, in our DFT code (168 atoms): 35 s on one H200.", "the whole cell's rough r²SCAN force constants, by finite differences, in our DFT code, 12 runs (169 atoms): 116 to 176 s each on one H200.", "r²SCAN saddle search and single point, in our DFT code, 7 runs (169 atoms): 15 to 22 s each on one H200.", "HSE06 saddle search and single point, in our DFT code, 7 runs (169 atoms): 24 to 35 s each on one H200.", "the molecule H₂ in each method, in our DFT code (2 atoms): 68 s on one H200.", "r²SCAN saddle search and single point, in our DFT code, 4 runs (169 atoms): 213 to 533 s each on 8 vCPUs (AMD EPYC, Intel Xeon).", "single points in HSE06, DD-PBE0, HISS, with the search for lower states, in our DFT code, 4 runs (169 atoms): 46 to 51 s each on one H100.", "HSE06 saddle search and single point, in our DFT code, 3 runs (169 atoms): 30 to 34 s each on one H100.", "the whole cell's rough r²SCAN force constants, by finite differences, in our DFT code, 4 runs (169 atoms): 130 to 154 s each on one H100.", "r²SCAN force constants by finite differences, in our DFT code, 7 runs (169 atoms): 10 to 21 s each on one H200.", "single points in HSE06, DD-PBE0, HISS, with the search for lower states, in our DFT code (169 atoms): 748 s on 16 vCPUs (AMD EPYC).", "HSE06 relaxation and single point, in our DFT code (169 atoms): 488 s on 16 vCPUs (AMD EPYC).", "r²SCAN force constants by finite differences, in our DFT code (169 atoms): 838 s on 8 vCPUs (Intel Xeon)."]}